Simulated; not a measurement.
{"material": "amorphous SiO₂/largely crystalline HfO₂ with an oxide layer of 75% Pb and 25% V", "family": "dipole layers between amorphous silica and largely crystalline hafnia", "design": {"dopant": "Pb", "codopant": "V", "share": 25}, "added_cations_1e14_per_cm2": {"Pb": 5.44, "V": 1.81}, "method": "Learned potentials made this structure. NEP89 quenched the two films, and PET-MAD relaxed them, and then, with every mass set to 25 u, melted the middle of the stack at 5000 K, held it at 3200 K for 4.5 ps, cooled it to 1400 K in 9 ps and then to 100 K, and relaxed it. r²SCAN at 500 eV (PAW, Γ point, dipole correction) then relaxed it for up to 12 steps, towards 0.12 eV/Å. Atoms tagged 0 stayed where the potentials put them, and those tagged 2 moved as one body. The undoped stacks' and crystalline oxides' values were calculated beforehand in the DFT code, with the same PAW files. A threshold shift is the vacuum step of a blank, which is the same stack with a layer of HfO₂, less this stack's.", "check_against_measurements": "This method missed its check: for six elements, differences between mean shifts were 0.32 V off, where 0.25 was allowed and predicting no change gives 0.44. That supports a large change's direction, and not its size. The other quantities are unchecked. No measured shift was compared for Pb. No measured shift was compared for V.", "limits": "There is no silicon channel, gate metal or fixed charge, and the layer was put at the interface by hand. The potentials have no explicit long-range electrostatics. PET-MAD's energies favour large dipoles more than r²SCAN's do, so it probably exaggerates differences between layers. The slab's free faces can set its gap. The melt's height is fixed by an assumed volume for each oxide, which the added thickness mostly repeats.", "note": "This is one small glass. Its step scatters from glass to glass by 0.6 to 1.2 V, depending on the layer, so only the mean of many is a prediction. A state's shares are as the DFT code divides it among the atoms, and another division would give other shares.", "zero_of_the_shifts": "The blank only adds HfO₂ to HfO₂, which should shift nothing, yet its vacuum step lies 0.26 ± 0.05 V from that of the stack with no layer, for an unknown cause. So the zero of these shifts is unsure by about that much, and those from the blank were mostly more negative than the measured ones.", "threshold_shift_of_all_cells_V": {"mean": -0.784, "standard_error": 0.07, "cells": 127, "mean_from_the_stack_with_no_layer": -0.523}, "r2SCAN": {"vacuum_step_hafnia_less_silica_eV": -0.087, "slab_gap_eV": 2.078, "highest_filled_state_shares": {"O": 0.79, "Si": 0.0, "Hf": 0.06, "Pb": 0.15, "V": 0.0}, "lowest_empty_state_shares": {"O": 0.27, "Si": 0.0, "Hf": 0.03, "Pb": 0.0, "V": 0.7}, "threshold_shift_V": -0.797, "largest_force_left_eV_per_angstrom": 0.691, "dopants": {"Pb": {"effective_coordination_number": 4.59, "oxygen_bond_angstrom": 2.432, "share_of_its_oxygens_on_Si": 0.37, "share_of_its_oxygens_on_Hf": 0.63}, "V": {"effective_coordination_number": 4.24, "oxygen_bond_angstrom": 1.749, "share_of_its_oxygens_on_Si": 0.0, "share_of_its_oxygens_on_Hf": 0.78}}, "Si_O_Si_bridges": 43, "oxygens_on_one_Si": 9, "O_O_bonds": 0}, "structure_from_the_learned_potentials": {"cell_angstrom": [10.5, 10.5, 30.0], "elements": "O Si O O O O Si O O O Si O O Si O O Si Si Si O O Si O O O Si Si O Si O O O Si O O Si Si O O Si O Si O Si O O O O Si Si O O Si O O Si O O Si O O O O O O O Si O O O Si O O O Hf O O O O O Hf O O Hf O O Hf O O O Hf O O O Hf O O O Hf O Hf O O O O O O O O O O O Hf O O Hf Hf Hf O O Hf O O Hf Hf Hf Hf Hf Hf Hf O O O Hf Hf Hf O O O O O O Hf O O O O Pb O Pb O O O V Pb V O Pb O Pb O O Pb", "tags": "0100100010110011011101001011001101001001100010000001001000010111011011111122122211121122122121122121112221121222221121222221212221111111211112121111111111111111111", "positions_angstrom": [[7.891, 5.193, 6.6], [8.565, 2.035, 11.493], [6.822, 0.282, 8.33], [1.609, 0.13, 8.28], [2.006, 1.6, 10.475], [0.536, 1.276, 6.159], [8.693, 3.921, 7.264], [8.406, 7.182, 8.301], [3.277, 9.386, 12.434], [0.491, 7.145, 8.193], [9.027, 4.66, 10.369], [7.83, 1.838, 10.084], [2.058, 3.404, 5.65], [9.74, 7.282, 9.24], [9.838, 6.075, 10.336], [7.097, 9.018, 10.224], [4.563, 2.6, 8.538], [1.764, 9.206, 13.085], [2.124, 3.843, 13.748], [7.587, 4.963, 11.004], [5.439, 8.671, 8.033], [10.153, 10.149, 10.805], [3.94, 5.146, 5.511], [1.858, 6.798, 5.92], [3.237, 6.854, 10.603], [4.308, 0.776, 6.21], [6.146, 5.626, 11.142], [9.163, 0.531, 11.809], [6.03, 9.64, 9.183], [7.02, 7.79, 6.127], [5.856, 9.649, 12.44], [4.164, 1.247, 11.968], [7.302, 1.797, 8.596], [9.826, 8.759, 9.985], [4.41, 7.724, 5.765], [0.564, 7.515, 6.597], [6.984, 8.599, 11.814], [9.622, 7.086, 5.969], [4.414, 2.258, 5.461], [3.206, 2.335, 11.225], [7.626, 2.433, 12.714], [1.221, 1.483, 9.082], [6.127, 2.892, 8.636], [3.434, 6.524, 6.247], [0.707, 4.625, 13.58], [3.928, 3.719, 7.584], [5.436, 10.142, 5.852], [4.317, 1.161, 7.802], [8.194, 6.815, 6.721], [3.628, 3.622, 5.995], [8.135, 2.38, 7.312], [6.774, 3.882, 15.16], [0.884, 2.815, 6.579], [3.536, 6.479, 7.857], [10.315, 0.879, 9.681], [1.424, 10.497, 6.658], [8.848, 4.271, 8.825], [2.868, 0.084, 5.922], [5.616, 8.594, 6.416], [9.582, 3.36, 11.208], [0.703, 9.109, 6.34], [6.263, 7.134, 11.734], [2.716, 3.424, 12.269], [4.737, 10.039, 10.114], [10.112, 3.799, 6.491], [4.039, 2.966, 10.008], [4.027, 6.404, 9.368], [1.507, 2.741, 8.095], [5.477, 5.771, 9.608], [8.298, 8.542, 12.678], [4.491, 10.17, 11.731], [0.804, 9.764, 11.885], [6.981, 3.184, 20.011], [6.542, 6.052, 20.912], [10.093, 0.65, 23.009], [8.345, 10.034, 22.723], [5.574, 3.729, 17.569], [6.593, 9.712, 24.534], [8.344, 7.311, 22.53], [8.34, 2.061, 22.523], [10.062, 4.38, 18.017], [8.269, 3.449, 17.467], [2.378, 7.135, 16.089], [4.842, 8.565, 24.112], [10.051, 6.076, 20.978], [0.678, 2.842, 17.316], [1.342, 8.567, 24.115], [1.341, 4.788, 22.725], [1.632, 7.601, 13.313], [4.842, 10.035, 22.72], [8.342, 3.312, 24.109], [10.434, 7.969, 15.44], [8.343, 4.786, 22.723], [3.018, 6.571, 20.731], [8.302, 7.149, 20.4], [3.093, 2.019, 24.479], [3.097, 7.271, 24.488], [8.32, 5.806, 18.879], [6.592, 5.9, 23.014], [1.136, 8.394, 18.496], [1.009, 6.293, 14.944], [2.157, 2.543, 14.692], [4.84, 4.787, 22.724], [6.589, 7.272, 24.482], [6.591, 2.02, 24.477], [9.803, 8.46, 20.123], [1.021, 5.534, 18.864], [4.838, 7.312, 22.528], [6.534, 0.909, 20.93], [4.84, 2.061, 22.523], [10.089, 2.018, 24.482], [1.342, 10.036, 22.722], [3.092, 0.65, 23.008], [1.339, 7.314, 22.533], [10.026, 3.08, 19.828], [8.328, 1.808, 20.384], [8.344, 8.564, 24.113], [1.265, 2.151, 20.406], [3.091, 9.713, 24.535], [1.339, 2.063, 22.525], [4.841, 3.312, 24.109], [10.094, 9.711, 24.538], [10.09, 7.269, 24.491], [1.113, 7.035, 20.136], [10.092, 5.902, 23.017], [10.286, 10.041, 19.02], [1.34, 3.314, 24.111], [6.594, 0.649, 23.007], [3.091, 5.902, 23.016], [1.478, 8.822, 16.528], [10.362, 5.223, 16.209], [5.152, 6.427, 18.644], [6.737, 8.437, 19.967], [4.931, 7.396, 20.316], [4.87, 2.298, 20.421], [0.863, 1.539, 15.884], [6.591, 4.46, 24.537], [4.749, 4.23, 20.035], [2.944, 10.224, 17.286], [2.751, 2.971, 19.526], [10.12, 0.704, 20.879], [10.091, 4.459, 24.539], [6.449, 4.872, 19.067], [3.09, 4.46, 24.539], [8.45, 0.434, 18.863], [1.522, 0.522, 19.215], [4.752, 1.0, 18.776], [9.075, 9.695, 14.458], [3.234, 0.938, 20.907], [6.551, 9.947, 18.141], [6.625, 1.376, 16.382], [3.872, 9.051, 19.543], [5.236, 4.82, 12.17], [6.828, 3.002, 16.63], [3.916, 6.728, 13.115], [3.314, 0.025, 18.95], [0.097, 10.374, 16.963], [3.227, 4.702, 18.156], [1.546, 9.99, 14.52], [5.565, 2.936, 13.519], [2.968, 5.083, 14.379], [9.817, 1.821, 14.822], [9.09, 3.866, 14.254]]}, "structure_after_r2SCAN": {"cell_angstrom": [10.5, 10.5, 30.0], "elements": "O Si O O O O Si O O O Si O O Si O O Si Si Si O O Si O O O Si Si O Si O O O Si O O Si Si O O Si O Si O Si O O O O Si Si O O Si O O Si O O Si O O O O O O O Si O O O Si O O O Hf O O O O O Hf O O Hf O O Hf O O O Hf O O O Hf O O O Hf O Hf O O O O O O O O O O O Hf O O Hf Hf Hf O O Hf O O Hf Hf Hf Hf Hf Hf Hf O O O Hf Hf Hf O O O O O O Hf O O O O Pb O Pb O O O V Pb V O Pb O Pb O O Pb", "tags": "0100100010110011011101001011001101001001100010000001001000010111011011111122122211121122122121122121112221121222221121222221212221111111211112121111111111111111111", "positions_angstrom": [[7.891, 5.193, 6.6], [8.618, 2.032, 11.471], [6.822, 0.282, 8.33], [1.609, 0.13, 8.28], [1.904, 1.698, 10.508], [0.536, 1.276, 6.159], [8.693, 3.921, 7.264], [8.406, 7.182, 8.301], [3.341, 9.277, 12.297], [0.491, 7.145, 8.193], [9.013, 4.672, 10.363], [7.812, 1.824, 10.098], [2.058, 3.404, 5.65], [9.74, 7.282, 9.24], [9.822, 6.087, 10.343], [7.085, 8.998, 10.207], [4.563, 2.6, 8.538], [1.775, 9.217, 12.817], [2.037, 4.025, 13.79], [7.554, 4.943, 10.97], [5.439, 8.671, 8.033], [10.173, 10.167, 10.661], [3.94, 5.146, 5.511], [1.858, 6.798, 5.92], [3.204, 6.784, 10.603], [4.308, 0.776, 6.21], [6.13, 5.656, 11.108], [9.294, 0.549, 11.759], [6.03, 9.64, 9.183], [7.02, 7.79, 6.127], [5.884, 9.711, 12.403], [4.07, 1.225, 11.98], [7.302, 1.797, 8.596], [9.755, 8.778, 9.909], [4.41, 7.724, 5.765], [0.564, 7.515, 6.597], [6.99, 8.616, 11.804], [9.622, 7.086, 5.969], [4.414, 2.258, 5.461], [3.144, 2.368, 11.268], [7.721, 2.341, 12.74], [1.221, 1.483, 9.082], [6.127, 2.892, 8.636], [3.434, 6.524, 6.247], [0.689, 4.864, 13.49], [3.928, 3.719, 7.584], [5.436, 10.142, 5.852], [4.317, 1.161, 7.802], [8.194, 6.815, 6.721], [3.628, 3.622, 5.995], [8.135, 2.38, 7.312], [6.59, 4.507, 14.728], [0.884, 2.815, 6.579], [3.536, 6.479, 7.857], [10.259, 0.908, 9.547], [1.424, 10.497, 6.658], [8.848, 4.271, 8.825], [2.868, 0.084, 5.922], [5.616, 8.594, 6.416], [9.596, 3.369, 11.172], [0.703, 9.109, 6.34], [6.279, 7.146, 11.748], [2.684, 3.416, 12.38], [4.751, 10.101, 10.081], [10.112, 3.799, 6.491], [4.007, 2.923, 10.016], [4.018, 6.392, 9.365], [1.507, 2.741, 8.095], [5.507, 5.845, 9.562], [8.314, 8.591, 12.643], [4.499, 10.184, 11.692], [0.969, 9.776, 11.518], [6.368, 3.95, 19.703], [6.14, 6.707, 20.311], [9.61, 1.274, 22.413], [7.862, 10.658, 22.126], [5.146, 4.458, 16.962], [6.11, 10.336, 23.938], [7.861, 7.934, 21.934], [7.857, 2.685, 21.926], [9.561, 5.257, 17.754], [7.707, 4.156, 17.389], [2.11, 7.559, 15.974], [4.359, 9.189, 23.515], [9.587, 6.754, 20.398], [0.47, 3.716, 17.57], [0.858, 9.19, 23.518], [0.858, 5.412, 22.128], [1.533, 7.64, 13.084], [4.359, 10.659, 22.123], [7.858, 3.936, 23.512], [10.253, 8.358, 15.162], [7.86, 5.41, 22.126], [2.611, 7.285, 20.127], [7.874, 7.873, 19.864], [2.61, 2.643, 23.882], [2.614, 7.894, 23.891], [7.93, 6.626, 18.263], [6.109, 6.523, 22.417], [0.992, 9.275, 18.268], [0.831, 6.661, 14.771], [1.912, 2.82, 14.844], [4.357, 5.411, 22.127], [6.106, 7.895, 23.886], [6.108, 2.644, 23.88], [9.376, 9.179, 19.622], [0.549, 6.452, 18.302], [4.355, 7.936, 21.931], [6.078, 1.521, 20.22], [4.357, 2.685, 21.926], [9.605, 2.642, 23.885], [0.858, 10.66, 22.125], [2.608, 1.274, 22.411], [0.856, 7.938, 21.936], [9.384, 4.006, 19.581], [7.842, 2.61, 19.801], [7.86, 9.188, 23.517], [0.674, 3.026, 19.776], [2.608, 10.336, 23.938], [0.855, 2.687, 21.928], [4.358, 3.936, 23.512], [9.611, 10.335, 23.942], [9.606, 7.893, 23.894], [0.698, 7.82, 19.701], [9.608, 6.526, 22.42], [9.881, 10.754, 18.554], [0.857, 3.938, 23.514], [6.111, 1.272, 22.41], [2.608, 6.526, 22.419], [1.295, 9.377, 16.167], [9.908, 5.66, 15.842], [4.87, 7.169, 17.991], [6.332, 9.134, 19.551], [4.526, 8.036, 19.698], [4.332, 3.185, 19.91], [0.611, 2.21, 16.215], [6.108, 5.084, 23.94], [4.321, 5.1, 19.333], [2.461, 11.017, 16.775], [2.33, 3.952, 19.722], [9.698, 1.468, 20.299], [9.608, 5.083, 23.942], [6.11, 5.56, 18.465], [2.607, 5.084, 23.942], [8.145, 1.265, 18.286], [1.001, 1.521, 18.419], [4.051, 2.011, 18.226], [8.904, 10.02, 14.304], [2.626, 1.417, 20.255], [6.029, 10.829, 18.03], [6.158, 2.096, 15.867], [3.738, 9.85, 18.917], [5.147, 4.851, 12.059], [6.472, 3.692, 16.209], [3.962, 6.716, 13.118], [2.852, 0.777, 18.514], [-0.278, 10.8, 16.486], [2.777, 5.51, 17.729], [1.541, 10.086, 14.154], [5.646, 2.868, 13.416], [2.906, 5.24, 14.43], [9.556, 2.7, 15.242], [8.968, 4.372, 13.952]]}, "run_times": ["melt and quench of 2 cells with the learned potential PET-MAD, 64 runs (163 atoms): 3,244 to 5,828 s each on 4 vCPUs (AMD EPYC, Intel Xeon).", "r²SCAN relaxation, 127 runs (163 atoms): 108 to 819 s each on 16 vCPUs (AMD EPYC, Intel Xeon).", "HSE06 single point, 4 runs (163 atoms): 756 to 891 s each on 16 vCPUs (AMD EPYC)."]}